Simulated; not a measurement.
{"formula": "NdMo2SbO9", "space_group": "C2/c", "property": "elastic stiffness", "method": {"name": "r²SCAN, from the stresses under strains of about 1% with the atoms relaxed, at 0 K", "program": "our DFT code", "known_error": "In our tests of r²SCAN on semiconductors and insulators without moments, the bulk modulus was typically 6% from the measured one (167 crystals), and the shear modulus 4%, mostly too high (57)."}, "notes": ["The constants are the independent ones, in Voigt's notation, with x along a and y in the plane of a and b.", "The first three moduli are a polycrystal's, as Hill's means of Reuss's and Voigt's bounds, and they give the sound speeds and the Debye temperature. The hydrostatic bulk modulus is a single crystal's, in the limit of zero pressure. The minimum conductivity is Cahill's estimate of what vibrations alone would carry in the same solid fully disordered, at high temperature, and isn't the crystal's.", "An elastically stable crystal can still have unstable vibrations.", "With 4f held in the core, any softening from those electrons' order or their response to a strain is left out. In our tests on 19 such crystals of trivalent lanthanides, eight of them elements, the bulk modulus was typically 4% from the measured one.", "The values leave out spin–orbit coupling.", "The remaining notes are on the crystal's structure and ground state.", "Nd is calculated as trivalent, with its 4f electrons held in the core, so their moment and levels are left out. Its PAW file is pslibrary's, regenerated with an added f projector that was set by agreement with VASP.", "The gap in r²SCAN is usually too narrow, but the 4f levels that are left out, above all Pr's and Tb's, can really lie inside a wide gap, and make the real one narrower still.", "The ground state's values with spin–orbit coupling are our DFT code's without it, plus the changes that VASP finds in r²SCAN, since our DFT code can't add it with our PAW files that hold 4f electrons in the core."], "values": {"bulk_modulus_GPa": 46.8, "shear_modulus_GPa": 24.8, "young_modulus_GPa": 63.3, "poisson_ratio": 0.27, "elastically_stable": true, "elastic_constants_GPa": {"C11": 115, "C12": 35.0, "C13": 27.0, "C22": 64.5, "C23": 32.9, "C33": 64.6, "C44": 31.5, "C55": 23.7, "C66": 24.7, "C15": -4.7, "C25": -0.1, "C35": -2.9, "C46": 1.1}, "density_g_per_cm3": 4.64, "hydrostatic_bulk_modulus_GPa": 45.4, "bulk_modulus_bounds_GPa": [45.4, 48.2], "shear_modulus_bounds_GPa": [23.7, 25.9], "universal_anisotropy_index": 0.54, "bulk_over_shear_modulus": 1.89, "young_moduli_along_x_y_z_GPa": [93.8, 43.2, 46.7], "linear_compressibilities_along_x_y_z_per_TPa": [3.93, 8.47, 9.61], "longitudinal_sound_speed_km_per_s": 4.15, "transverse_sound_speed_km_per_s": 2.31, "mean_sound_speed_km_per_s": 2.57, "debye_temperature_K": 301, "minimum_lattice_thermal_conductivity_W_per_m_K": 0.75}, "structure": {"cell": {"a": 13.111, "b": 14.446, "c": 10.925, "beta": 123.66}, "sites": [["Nd", "4e", 0, 0.1242, 0.25], ["Nd", "4e", 0, 0.674, 0.25], ["Mo", "8f", 0.1547, 0.1055, 0.0279], ["Mo", "8f", 0.2476, 0.1872, 0.6975], ["Sb", "8f", 0.1344, 0.4856, 0.537], ["O", "8f", 0.0182, 0.4433, 0.5994], ["O", "8f", 0.079, 0.0172, 0.9008], ["O", "8f", 0.0861, 0.2114, 0.9417], ["O", "8f", 0.1229, 0.2618, 0.28], ["O", "8f", 0.1413, 0.0863, 0.178], ["O", "8f", 0.1419, 0.1615, 0.5125], ["O", "8f", 0.1807, 0.2658, 0.7557], ["O", "8f", 0.1899, 0.4084, 0.9267], ["O", "8f", 0.206, 0.4199, 0.1966]], "relaxed_in": "r²SCAN", "starting_structure": "a calculated one from the Materials Project"}, "ground_state": {"method": "r²SCAN", "program": "our DFT code", "energy_above_hull_meV_per_atom": 0, "magnetic_order_without_4f_moments": "none"}, "run_times": {"this_property": ["Our DFT code, r²SCAN relaxation in a fixed cell for the elastic constants, 9 runs (52 atoms, 3×3×3 k-mesh): from 45 s (4 steps) to 4.0 min (7 steps) on 16 vCPUs (Intel Xeon), summing to 20 min."]}}